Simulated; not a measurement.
{"fragment": "AlI3", "formula": "AlI3", "covered_by": "I*, 5 in the cell, or 4.9 a nm²", "face": "IrAl(110)", "about": "Part of a network of reactions for the thermal atomic layer deposition of IrAl on itself. The slab was cut from the crystal at rev-vdW-DF2's lattice (a = 3.006 Å), and is 6.5 Å thick, with its lowest 50% of atoms held and Al and Ir outermost. In rev-vdW-DF2 it had the lowest surface energy, by only 1 to 3%, of 8 endings of 5 low-index faces that aren't polar, each in its smallest cell, at chemical potentials midway between those of the film's equilibria with its two neighbouring solids. In rev-vdW-DF2's tests of this slab with Cl, CO and an adatom, a finer k-mesh than the energies' moved an energy of adsorption by up to 0.04 eV (2.2%), a wider cell (where the site was the same) by 0.02 eV (1.0%), and more held layers by 0.08 eV (4.1%), where the percentages are of those energies' mean size.", "method": "Plane-wave PAW DFT in our DFT code. rev-vdW-DF2 made the structures and vibrations, from starts that learned potentials proposed, and r²SCAN+rVV10, optB88-vdW and RPBE are single points on those structures. optB88-vdW is close kin to rev-vdW-DF2, so their agreement shows little. RPBE has no dispersion, so it binds large fragments too weakly, to the slab and to each other. A star marks what is adsorbed. Energies are electronic, with no zero-point energy unless they say so. PET-MAD ran with D3 dispersion. The slab is Al32Ir32, with its lowest 32 atoms held, in a cell of 1.02 nm² by 25 Å, with a dipole correction. Its k-mesh is 2×2 shifted for structures and 3×3 for energies, which are extrapolated from a Gaussian smearing of 0.2 eV. Each energy had a search for lower electronic states. rev-vdW-DF2's also tested for a magnet, and the other methods have spin only where it found one. In a bond or a structure the slab's atoms are marked (s) and the layer's (l), and z is from the slab's highest atom under the layer alone. Atoms count as bonded within 1.22 times the sum of their covalent radii plus 0.1 Å, and hollows of different stacking aren't told apart. Wavenumbers are with the slab held still, so by the reduced mass the stretch of a bond to one of its atoms is too low, by up to about half where that atom is much the lighter. The layer is held still too, so the stretch of a heavy atom's bond to one of its light atoms can be several times too low. The layer's copies are spectators, and whatever the equation names is added to them. Every structure has that same count, which stay whole on the slab but are arranged anew, and its energy is taken against the layer alone, as its own search arranged it, which needn't be the lowest way. What is added can squeeze the spectators into the rest of a small cell, which can cost more than on a wide face at this coverage. Only a metal atom that is added, bare or in a complex, may bond to spectators, and not if one of its ligands is their like. Any other bond to one counts as another species, and so as another step. Whether such a layer would form, or last at a process's temperature, isn't tested here.", "the_layer_alone_in_rev-vdW-DF2": {"copies_by_their_bonds": {"I to 1 Al and 2 Ir": 3, "I to 1 Al and 1 Ir": 2}}, "known_errors": ["Against 9 binding energies of H, O and small molecules on Ru, Rh and Ir, derived from measurements, the mean absolute error was 0.33 eV (29% of the mean size) in rev-vdW-DF2, 0.49 (43%) in r²SCAN+rVV10, 0.33 (29%) in optB88-vdW and 0.29 (25%) in RPBE. In rev-vdW-DF2, all of them were too strong. RPBE's error is mostly that of NH₃ and two alkanes, which it binds too weakly or not at all. In rev-vdW-DF2, 7 differences between them of over 0.2 eV (0.61 on average) were 25% off, and 100% had the right sign. So rev-vdW-DF2 missed our pass mark (0.2 eV and 25%, with differences under 50% off and 85% right in sign). Trends between faces are barely tested. No measured case had a halogen, a precursor or a large ligand, or was on Mo or a compound.", "In all 26 whole reactions that were checked against tabulated enthalpies (of metal halides, carbonyls and RuO₄), all four methods put the way from the gaseous precursor to the film too far uphill, by a mean 1.6 to 1.9 eV a molecule (47% to 57% of the mean size). Their spread doesn't show this error, and how it's shared among the steps is unknown.", "That check is of clean faces. Among spectators only two values were checked, water's binding among O on Ru and CO's barrier to burning among O on Rh (with 0.44 of a layer, against the measured 0.5), and the mean absolute error was 0.18 eV (20% of the mean size) in rev-vdW-DF2, 0.33 (37%) in r²SCAN+rVV10, 0.18 (21%) in optB88-vdW and 0.27 (30%) in RPBE. These are too few for a pass.", "A lower arrangement may exist. A fragment that is no step's reactant has seldom had such a start.", "Of 161 random states and tops on covered faces, a search twice as long from another seed found one lower by over 0.1 eV for 29 (18%), by 1.12 eV at most, and only a higher one for 25. It found one for 1 of the 2 that had none.", "In 14 random cases with no spin in the narrower cells, VASP's r²SCAN+rVV10 gave the saddles' heights over their two ends within 0.008 eV of this program's on average (1.0% of their mean size), and 0.04 eV at worst."], "search": "The learned potential PET-MAD relaxed 56 starts, and then 32 changes to the lowest. The starts brought the free molecule down onto the layer or into a hole in it, or took its poses from the clean face, so a lower form may lie behind a barrier. Some were set aside, as it bonded to a spectator (35 starts); a spectator rose out of contact with the slab (6 starts); two spectators came within bonding distance (4 starts). Another learned potential relaxed the lowest again. DFT relaxed 4 of the proposed structures.", "reaction": "AlI3(g) → AlI3*", "its_energy_eV": {"covered": {"rev-vdW-DF2": -0.95, "r²SCAN+rVV10": -0.88, "optB88-vdW": -1.0, "RPBE": 1.06, "range": "2.06 eV, 212% of their mean size (0.12 eV without RPBE)", "signs": "differ, but only by RPBE's"}, "clean": {"rev-vdW-DF2": -3.26, "r²SCAN+rVV10": -3.6, "optB88-vdW": -3.19, "RPBE": -1.97}}, "rise_from_the_clean_face_eV": {"rev-vdW-DF2": 2.31, "r²SCAN+rVV10": 2.72, "optB88-vdW": 2.18, "RPBE": 3.02, "range": "0.84 eV, 33% of their mean size (0.54 eV without RPBE)", "signs": "agree"}, "in_rev-vdW-DF2": {"bonded": "Al to 1 Ir; I to 1 Al (×2)", "bonded_on_the_clean_face": "Al to 1 Al and 1 Ir; I to 1 Ir; I to 1 Al and 1 Ir", "bonds_to_the_slab_Å": {"Al1–Ir(s)": [2.48], "I3–Al(s)": [2.91], "I4–Al(s)": [2.9]}, "own_bonds_Å": {"Al1–I2": 2.61, "Al1–I3": 2.66, "Al1–I4": 2.68}, "bader_charge_e": -0.07, "bader_charges_e": {"Al1": 1.94, "I2": -0.63, "I3": -0.69, "I4": -0.68}, "work_function_eV": {"the_layer_alone": 4.8, "with_it": 5.34}, "wavenumbers_cm-1": "29 51 60 63 69 75 80 88 111 241 258 333", "to_the_nearest_spectators_Å": ["I2–I(l) 3.49", "I4–I(l) 3.59", "I4–I(l) 3.72"], "structure_Å": "Al1 0.00 0.00 2.34; I2 -0.75 -1.34 4.44; I3 -0.81 2.40 3.14; I4 2.56 -0.01 3.11; Ir(s) -0.17 -0.09 -0.14; Al(s) -1.04 2.34 0.24; Al(s) 2.42 -0.10 0.22; I(l) -3.06 -2.66 2.19; I(l) 2.92 3.40 2.04; I(l) 3.73 -3.45 2.31"}, "doubts": ["Some of these results are doubtful; see the notes after them."], "notes_on_the_results": {"doubts": ["On PET-MAD 61 of 112 starts of AlI3* on the clean face broke up, so it may split as it lands. Its state is only the lowest that stayed whole."]}, "run_times": ["a search for a fragment's layers with the learned potential PET-MAD (74 atoms): 1,020 s on 16 vCPUs (AMD EPYC).", "anneals by molecular dynamics, and relaxations with a learned potential, and not DFT (69 atoms): 111 s on one shared H100.", "relaxations with a learned potential, and not DFT, 2 runs (69 to 73 atoms): 1 to 2 s each on one shared H100.", "rev-vdW-DF2 relaxation of a slab in our DFT code, 9 runs (69 to 73 atoms): 46 to 120 s each on 16 vCPUs (AMD EPYC, Intel Xeon).", "rev-vdW-DF2 single point on a slab in our DFT code, with a search for lower electronic states, 4 runs (69 to 73 atoms): 26 to 373 s each on 16 vCPUs (AMD EPYC, Intel Xeon).", "a search for a fragment's poses with the learned potential PET-MAD (68 atoms): 512 s on 16 vCPUs (AMD EPYC).", "a search for a fragment's poses among spectators with the learned potential PET-MAD (73 atoms): 193 s on 16 vCPUs (AMD EPYC).", "r²SCAN+rVV10 single point on a slab in our DFT code, with a search for lower electronic states, 2 runs (69 to 73 atoms): 95 to 155 s each on 16 vCPUs (AMD EPYC, Intel Xeon).", "optB88-vdW single point on a slab in our DFT code, with a search for lower electronic states, 2 runs (69 to 73 atoms): 60 to 63 s each on 16 vCPUs (AMD EPYC, Intel Xeon).", "RPBE single point on a slab in our DFT code, with a search for lower electronic states, 2 runs (69 to 73 atoms): 26 to 85 s each on 16 vCPUs (AMD EPYC, Intel Xeon).", "rev-vdW-DF2 force constants of an adsorbate by finite differences in our DFT code (73 atoms): 218 s on 16 vCPUs (AMD EPYC)."]}